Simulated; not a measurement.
{"material": "RhSn₂ on c-BN(110)", "family": "contacts to nitride semiconductors", "design": {"semiconductor": "c-BN", "face": "(110)", "contact": "RhSn2"}, "name": "RhSn₂ on c-BN(110)", "semiconductor": "c-BN", "semiconductor_face": "(110)", "contact": "RhSn2", "contact_structure": "relaxed from COD 1523795", "contact_space_group": "I4/mcm", "spin": "none, so any magnetic order is left out", "terminating_element": null, "segregated_element": null, "method": "Periodic cells of alternating semiconductor and contact, each with two interfaces and its own orientation of the contact, which takes the strain. The learned potential PET-MAD chose each cell's endings and arrangement. Our DFT code then relaxed all but the semiconductor's middle in r²SCAN (PAW, 480 eV). A barrier joins r²SCAN's Fermi level to the bulk's HSE06 band edges through the electrostatic potential in that middle, with spin–orbit coupling in the valence edge. It and the interface energy are means of the cell's two interfaces. The interface energy is against the bulk semiconductor and the strained contact, whose strain energy is the learned potential's, at the chemical potentials given, which are in the middle of any range that is left free, and against the pure element for any added atoms. That with no reservoir has each cell at the potentials that favour it least, of those that the two crystals allow. A relaxation has settled once its forces are under 0.12 eV/Å and the next step promises under 0.03 eV, or once they are under 0.35 eV/Å and two steps have gained under 0.03 eV.", "check_against_measurements": {"summary": "This method failed its comparison with measurements on such contacts. Against published electron barriers of 13 contacts on GaN and AlN, it was 1.16 eV off (root mean square), though studies of n-type and p-type layers differ by more than that among themselves. Within one study, the difference between two contacts was 1.00 eV off, which is worse than the 0.42 eV of predicting none. AlGaN₂, BN, most compounds and interface energies are unchecked. That comparison came before the search was made to favour stoichiometric faces, and a rerun of most of its cases was still worse than predicting none. The calculated gaps of GaN and AlN are 3.15 and 5.61 eV, against a measured 3.43 (Liu et al., MRS Proceedings) and 6.02 (Physical Review B 82, 075208, 2010). So these values are this method's, and aren't known to be a real contact's.", "properties": {}}, "notes": ["every interface is clean and at 0 K; the search lets the outer 3 to 4 Å of each crystal mix, which for a reactive metal can take up most or all of the contact, as that may be only 11 Å thick", "the search is short and can miss the lowest arrangement, and the barriers have no image lowering or band bending", "the k-mesh is shifted to leave out the zone's centre, so states at a band's very edge aren't sampled; a negative barrier means that the Fermi level lies in the band, and its size is rough", "VASP supplied the band edges' small steps from the k-mesh to the true extrema, and the spin–orbit shift", "in choosing the cells, any more or less N than a stoichiometric face has was priced at whichever end of the semiconductor's range of chemical potentials favours it least"], "caution": "Some of these results are doubtful; see the notes after them.", "electron_barrier_eV": 2.34, "hole_barrier_eV": 3.44, "hse06_band_gap_eV": 5.78, "interface_energy_J_per_m2": 3.66, "interface_energy_with_no_reservoir_J_per_m2": 3.71, "values_are": "means over the cells", "cells_without_a_result": 0, "barrier_standard_error_eV": 0.19, "barrier_standard_error_is": "from the 0.27 eV by which such a contact's cells usually scatter", "chemical_potentials_against_the_elements_eV": {"B": -1.32, "N": -1.32, "Rh": -0.66, "Sn": -0.33}, "cells": [{"contact_face": "(101)", "contact_strains_percent": [2.9, -2.7], "area_angstrom2": 55.4, "formula": "B84N84Rh10Sn21", "electron_barrier_eV": 2.21, "hole_barrier_eV": 3.57, "interface_energy_J_per_m2": 3.73, "rough_electron_barriers_at_the_semiconductors_upper_and_lower_faces_from_the_field_in_its_middle_eV": [1.96, 2.46], "k_mesh": [4, 4, 1], "largest_force_eV_per_angstrom": 0.25, "relaxation_settled": true, "thickest_mixed_layer_angstrom": 0.0, "contact_atoms": 31, "contact_atoms_over_3.6_angstrom_from_the_semiconductors": 23, "structure_from_the_learned_potential": {"lattice_angstrom": [[5.11, 3.613, 0.0], [-5.11, 7.227, 0.0], [3.053, -3.112, 30.917]], "species": ["Sn", "Sn", "Rh", "Rh", "Sn", "Sn", "Sn", "Sn", "Rh", "N", "N", "N", "N", "N", "N", "B", "B", "B", "B", "B", "B", "N", "B", "N", "N", "B", "B", "N", "N", "B", "B", "N", "B", "N", "N", "N", "N", "N", "N", "B", "B", "B", "B", "B", "B", "N", "B", "N", "B", "N", "N", "B", "N", "B", "N", "B", "B", "N", "N", "N", "N", "N", "N", "B", "B", "B", "B", "B", "B", "N", "N", "N", "N", "N", "N", "B", "B", "B", "B", "B", "B", "N", "N", "N", "N", "N", "N", "B", "B", "B", "B", "B", "B", "N", "N", "N", "N", "N", "N", "B", "B", "B", "B", "B", "B", "N", "N", "N", "N", "N", "N", "B", "B", "B", "B", "B", "B", "N", "N", "N", "N", "N", "N", "B", "B", "B", "B", "B", "B", "B", "B", "B", "B", "N", "B", "N", "N", "B", "N", "N", "N", "B", "B", "B", "B", "N", "N", "N", "N", "N", "B", "N", "B", "N", "B", "B", "B", "N", "B", "B", "N", "B", "N", "N", "N", "B", "B", "B", "B", "B", "B", "N", "N", "N", "N", "N", "N", "Sn", "Rh", "Sn", "Sn", "Sn", "Sn", "Rh", "Rh", "Sn", "Sn", "Sn", "Sn", "Rh", "Rh", "Sn", "Sn", "Sn", "Sn", "Rh", "Rh", "Sn", "Sn"], "cartesian_positions_angstrom": [[-0.765, 5.584, -12.558], [4.338, 3.857, -12.258], [-0.059, 8.171, -12.241], [-0.281, 2.986, -12.28], [2.222, 6.693, -11.687], [-2.677, 8.231, -11.534], [1.483, 4.019, -10.611], [-3.879, 5.729, -10.289], [3.725, 2.675, -9.894], [-1.279, 8.096, -8.341], [1.285, 8.044, -8.33], [-1.284, 4.42, -8.311], [1.268, 4.406, -8.302], [3.841, 4.454, -8.271], [-3.828, 8.082, -8.278], [2.598, 3.653, -8.181], [-0.002, 0.112, -8.182], [-2.572, 7.41, -8.103], [-0.015, 7.402, -8.081], [-2.536, 3.752, -8.07], [-0.019, 3.75, -8.061], [-0.004, 6.293, -7.08], [1.277, 5.402, -7.058], [-2.542, 6.297, -7.07], [2.549, 6.276, -7.065], [-1.278, 5.404, -7.049], [-1.274, 1.777, -7.047], [-0.007, 2.666, -7.048], [0.003, 9.899, -7.034], [1.279, 1.781, -7.035], [-3.831, 5.435, -7.016], [2.562, 2.66, -7.017], [-1.272, 9.028, -7.002], [1.27, 4.5, -5.758], [-1.283, 4.496, -5.755], [3.834, 4.492, -5.749], [1.284, 8.12, -5.755], [1.286, 0.883, -5.735], [-1.273, 8.106, -5.74], [2.554, 3.594, -5.728], [0.008, -0.013, -5.721], [-0.002, 3.597, -5.714], [-2.552, 7.212, -5.708], [-2.558, 3.595, -5.71], [0.005, 7.22, -5.713], [2.552, 6.301, -4.469], [-1.273, 1.792, -4.468], [-0.002, 6.308, -4.475], [1.273, 5.408, -4.466], [0.003, 2.694, -4.468], [-2.555, 6.301, -4.466], [-1.277, 5.406, -4.466], [2.554, 2.699, -4.465], [1.283, 1.796, -4.46], [0.001, 9.921, -4.465], [-3.834, 5.412, -4.455], [-1.278, 9.029, -4.455], [1.278, 8.13, -3.194], [1.278, 0.903, -3.194], [3.832, 4.517, -3.194], [-1.278, 4.517, -3.194], [-1.278, 8.13, -3.194], [1.278, 4.517, -3.194], [-2.555, 7.227, -3.194], [2.555, 3.613, -3.194], [0.0, 3.613, -3.194], [0.0, 7.227, -3.194], [-5.11, 7.227, -3.194], [-2.555, 3.613, -3.194], [-2.555, 6.323, -1.916], [2.555, 2.71, -1.916], [0.0, 2.71, -1.916], [0.0, 6.323, -1.916], [0.0, 9.936, -1.916], [2.555, 6.323, -1.916], [-1.278, 9.033, -1.916], [-1.278, 1.807, -1.916], [1.278, 5.42, -1.916], [-3.832, 5.42, -1.916], [1.278, 1.807, -1.916], [-1.278, 5.42, -1.916], [-1.278, 8.13, -0.639], [3.832, 4.517, -0.639], [1.278, 4.517, -0.639], [1.278, 8.13, -0.639], [1.278, 0.903, -0.639], [-1.278, 4.517, -0.639], [-5.11, 7.227, -0.639], [0.0, 3.613, -0.639], [-2.555, 3.613, -0.639], [-2.555, 7.227, -0.639], [2.555, 3.613, -0.639], [0.0, 7.227, -0.639], [0.0, 9.936, 0.639], [0.0, 2.71, 0.639], [2.555, 6.323, 0.639], [-2.555, 6.323, 0.639], [2.555, 2.71, 0.639], [0.0, 6.323, 0.639], [1.278, 1.807, 0.639], [1.278, 5.42, 0.639], [-1.278, 5.42, 0.639], [-1.278, 9.033, 0.639], [-1.278, 1.807, 0.639], [-3.832, 5.42, 0.639], [1.278, 0.903, 1.916], [1.278, 4.517, 1.916], [-1.278, 4.517, 1.916], [-1.278, 8.13, 1.916], [3.832, 4.517, 1.916], [1.278, 8.13, 1.916], [2.555, 3.613, 1.916], [-2.555, 3.613, 1.916], [0.0, 7.227, 1.916], [-5.11, 7.227, 1.916], [0.0, 3.613, 1.916], [-2.555, 7.227, 1.916], [2.555, 2.71, 3.194], [2.555, 6.323, 3.194], [0.0, 6.323, 3.194], [0.0, 9.936, 3.194], [0.0, 2.71, 3.194], [-2.555, 6.323, 3.194], [-1.278, 1.807, 3.194], [-1.278, 5.42, 3.194], [-3.832, 5.42, 3.194], [1.278, 1.807, 3.194], [1.278, 5.42, 3.194], [-1.278, 9.033, 3.194], [-0.0, 3.609, 4.46], [-2.554, 7.223, 4.451], [0.006, 7.219, 4.459], [2.554, 3.612, 4.458], [1.276, 0.895, 4.469], [-0.004, -0.002, 4.455], [1.278, 8.12, 4.475], [-1.275, 4.51, 4.477], [-2.551, 3.608, 4.458], [-1.275, 8.118, 4.473], [1.278, 4.508, 4.48], [3.83, 4.51, 4.483], [1.271, 1.804, 5.696], [-1.272, 5.422, 5.71], [-1.281, 9.028, 5.708], [-3.835, 5.414, 5.712], [-2.556, 6.308, 5.734], [2.551, 2.697, 5.752], [-0.0, 2.696, 5.75], [0.007, 6.311, 5.751], [-0.008, 9.92, 5.738], [1.289, 5.417, 5.735], [2.561, 6.319, 5.753], [-1.279, 1.801, 5.741], [-3.838, 8.057, 7.022], [2.547, 3.61, 7.028], [-2.553, 7.196, 7.022], [0.017, 3.598, 7.037], [-1.265, 4.476, 7.045], [-0.002, 7.217, 7.033], [5.092, 3.584, 7.03], [-1.282, 8.087, 7.047], [-2.548, 3.618, 7.042], [1.272, 8.092, 7.053], [1.282, 4.484, 7.065], [3.826, 4.472, 7.085], [1.281, 1.897, 8.002], [-1.301, 5.566, 8.048], [-3.833, 5.582, 8.062], [-1.265, 9.167, 8.07], [-1.282, 1.924, 8.216], [1.307, 5.53, 8.206], [2.57, 6.302, 8.254], [0.053, 2.626, 8.305], [-2.561, 6.239, 8.296], [-0.027, 6.252, 8.294], [-0.004, 9.845, 8.324], [2.539, 2.564, 8.313], [1.402, 3.35, 10.226], [2.43, 5.661, 10.374], [-0.151, 6.404, 10.675], [-0.45, 0.65, 10.78], [-1.279, 3.853, 11.825], [-1.04, 8.981, 12.021], [1.412, 1.777, 12.31], [1.284, 7.552, 12.589], [-3.144, 6.489, 12.826], [1.98, 4.906, 12.886], [-0.523, 1.039, 14.12], [-0.589, 6.42, 14.276], [0.124, 3.731, 14.383], [0.107, 9.083, 14.594], [2.468, 2.138, 14.848], [-2.595, 3.95, 15.004], [1.702, 5.054, 16.31], [-3.405, 6.871, 16.256], [-0.97, 5.233, 16.812], [4.088, 3.504, 16.573], [-0.333, 2.566, 16.979], [-0.289, 7.956, 17.063]]}, "structure_relaxed_in_r2scan": {"lattice_angstrom": [[5.11, 3.613, 0.0], [-5.11, 7.227, 0.0], [2.965, -3.368, 30.984]], "species": ["Sn", "Sn", "Rh", "Rh", "Sn", "Sn", "Sn", "Sn", "Rh", "N", "N", "N", "N", "N", "N", "B", "B", "B", "B", "B", "B", "N", "B", "N", "N", "B", "B", "N", "N", "B", "B", "N", "B", "N", "N", "N", "N", "N", "N", "B", "B", "B", "B", "B", "B", "N", "B", "N", "B", "N", "N", "B", "N", "B", "N", "B", "B", "N", "N", "N", "N", "N", "N", "B", "B", "B", "B", "B", "B", "N", "N", "N", "N", "N", "N", "B", "B", "B", "B", "B", "B", "N", "N", "N", "N", "N", "N", "B", "B", "B", "B", "B", "B", "N", "N", "N", "N", "N", "N", "B", "B", "B", "B", "B", "B", "N", "N", "N", "N", "N", "N", "B", "B", "B", "B", "B", "B", "N", "N", "N", "N", "N", "N", "B", "B", "B", "B", "B", "B", "B", "B", "B", "B", "N", "B", "N", "N", "B", "N", "N", "N", "B", "B", "B", "B", "N", "N", "N", "N", "N", "B", "N", "B", "N", "B", "B", "B", "N", "B", "B", "N", "B", "N", "N", "N", "B", "B", "B", "B", "B", "B", "N", "N", "N", "N", "N", "N", "Sn", "Rh", "Sn", "Sn", "Sn", "Sn", "Rh", "Rh", "Sn", "Sn", "Sn", "Sn", "Rh", "Rh", "Sn", "Sn", "Sn", "Sn", "Rh", "Rh", "Sn", "Sn"], "cartesian_positions_angstrom": [[-0.606, 5.833, -12.595], [4.493, 4.12, -12.253], [0.07, 8.422, -12.203], [-0.091, 3.228, -12.351], [2.395, 6.933, -11.726], [-2.552, 8.514, -11.606], [1.611, 4.258, -10.657], [-3.694, 5.935, -10.26], [3.828, 2.846, -9.934], [-1.274, 8.125, -8.339], [1.283, 8.076, -8.298], [-1.284, 4.452, -8.291], [1.264, 4.434, -8.295], [3.84, 4.463, -8.272], [-3.839, 8.13, -8.253], [2.591, 3.662, -8.209], [0.013, 0.144, -8.176], [-2.586, 7.386, -8.223], [-0.018, 7.429, -8.097], [-2.541, 3.78, -8.074], [-0.018, 3.768, -8.073], [-0.007, 6.323, -7.071], [1.274, 5.419, -7.081], [-2.554, 6.324, -7.063], [2.547, 6.3, -7.057], [-1.29, 5.442, -7.08], [-1.272, 1.804, -7.076], [-0.005, 2.696, -7.031], [0.008, 9.924, -7.022], [1.284, 1.81, -7.056], [-3.832, 5.449, -7.033], [2.563, 2.688, -7.015], [-1.275, 9.047, -7.045], [1.277, 4.518, -5.755], [-1.283, 4.524, -5.747], [3.835, 4.517, -5.748], [1.28, 8.131, -5.743], [1.277, 0.903, -5.731], [-1.278, 8.128, -5.743], [2.562, 3.609, -5.746], [0.004, 0.003, -5.734], [-0.003, 3.621, -5.732], [-2.56, 7.235, -5.746], [-2.555, 3.619, -5.728], [-0.005, 7.238, -5.732], [2.554, 6.32, -4.472], [-1.276, 1.801, -4.478], [0.002, 6.323, -4.476], [1.277, 5.415, -4.48], [-0.002, 2.711, -4.469], [-2.551, 6.322, -4.472], [-1.278, 5.419, -4.475], [2.551, 2.708, -4.464], [1.276, 1.802, -4.473], [0.001, 9.931, -4.463], [-3.83, 5.423, -4.468], [-1.28, 9.036, -4.47], [1.278, 8.13, -3.194], [1.278, 0.903, -3.194], [3.832, 4.517, -3.194], [-1.278, 4.517, -3.194], [-1.278, 8.13, -3.194], [1.278, 4.517, -3.194], [-2.555, 7.227, -3.194], [2.555, 3.613, -3.194], [0.0, 3.613, -3.194], [0.0, 7.227, -3.194], [-5.11, 7.227, -3.194], [-2.555, 3.613, -3.194], [-2.555, 6.323, -1.916], [2.555, 2.71, -1.916], [0.0, 2.71, -1.916], [0.0, 6.323, -1.916], [0.0, 9.936, -1.916], [2.555, 6.323, -1.916], [-1.278, 9.033, -1.916], [-1.278, 1.807, -1.916], [1.278, 5.42, -1.916], [-3.832, 5.42, -1.916], [1.278, 1.807, -1.916], [-1.278, 5.42, -1.916], [-1.278, 8.13, -0.639], [3.832, 4.517, -0.639], [1.278, 4.517, -0.639], [1.278, 8.13, -0.639], [1.278, 0.903, -0.639], [-1.278, 4.517, -0.639], [-5.11, 7.227, -0.639], [0.0, 3.613, -0.639], [-2.555, 3.613, -0.639], [-2.555, 7.227, -0.639], [2.555, 3.613, -0.639], [0.0, 7.227, -0.639], [0.0, 9.936, 0.639], [0.0, 2.71, 0.639], [2.555, 6.323, 0.639], [-2.555, 6.323, 0.639], [2.555, 2.71, 0.639], [0.0, 6.323, 0.639], [1.278, 1.807, 0.639], [1.278, 5.42, 0.639], [-1.278, 5.42, 0.639], [-1.278, 9.033, 0.639], [-1.278, 1.807, 0.639], [-3.832, 5.42, 0.639], [1.278, 0.903, 1.916], [1.278, 4.517, 1.916], [-1.278, 4.517, 1.916], [-1.278, 8.13, 1.916], [3.832, 4.517, 1.916], [1.278, 8.13, 1.916], [2.555, 3.613, 1.916], [-2.555, 3.613, 1.916], [0.0, 7.227, 1.916], [-5.11, 7.227, 1.916], [0.0, 3.613, 1.916], [-2.555, 7.227, 1.916], [2.555, 2.71, 3.194], [2.555, 6.323, 3.194], [0.0, 6.323, 3.194], [0.0, 9.936, 3.194], [0.0, 2.71, 3.194], [-2.555, 6.323, 3.194], [-1.278, 1.807, 3.194], [-1.278, 5.42, 3.194], [-3.832, 5.42, 3.194], [1.278, 1.807, 3.194], [1.278, 5.42, 3.194], [-1.278, 9.033, 3.194], [-0.0, 3.612, 4.473], [-2.553, 7.227, 4.464], [0.004, 7.22, 4.473], [2.552, 3.615, 4.474], [1.278, 0.904, 4.47], [-0.005, 0.003, 4.468], [1.277, 8.126, 4.468], [-1.278, 4.514, 4.469], [-2.554, 3.605, 4.475], [-1.275, 8.128, 4.47], [1.277, 4.516, 4.477], [3.829, 4.514, 4.478], [1.269, 1.816, 5.72], [-1.276, 5.426, 5.724], [-1.275, 9.041, 5.722], [-3.836, 5.424, 5.723], [-2.558, 6.328, 5.731], [2.555, 2.706, 5.749], [-0.003, 2.712, 5.75], [0.002, 6.321, 5.75], [-0.003, 9.941, 5.736], [1.288, 5.424, 5.76], [2.561, 6.327, 5.75], [-1.282, 1.807, 5.768], [-3.842, 8.088, 7.02], [2.555, 3.632, 7.062], [-2.559, 7.219, 7.054], [0.019, 3.627, 7.062], [-1.266, 4.513, 7.032], [0.001, 7.226, 7.058], [5.086, 3.616, 7.064], [-1.282, 8.104, 7.034], [-2.55, 3.645, 7.052], [1.27, 8.121, 7.037], [1.291, 4.51, 7.063], [3.827, 4.502, 7.087], [1.27, 1.92, 8.042], [-1.297, 5.596, 8.067], [-3.837, 5.595, 8.072], [-1.268, 9.178, 8.077], [-1.296, 1.945, 8.304], [1.317, 5.538, 8.272], [2.565, 6.356, 8.227], [0.046, 2.673, 8.282], [-2.57, 6.266, 8.282], [-0.025, 6.276, 8.292], [-0.009, 9.862, 8.286], [2.546, 2.591, 8.292], [1.393, 3.418, 10.268], [2.468, 5.698, 10.269], [-0.146, 6.45, 10.737], [-0.375, 0.764, 10.806], [-1.251, 3.904, 11.86], [-1.016, 9.064, 12.123], [1.424, 1.993, 12.456], [1.317, 7.562, 12.586], [-3.146, 6.568, 12.858], [2.035, 4.903, 12.876], [-0.491, 1.081, 14.149], [-0.569, 6.485, 14.292], [0.086, 3.854, 14.39], [0.168, 9.085, 14.667], [2.53, 2.152, 14.937], [-2.569, 3.979, 15.051], [1.788, 5.094, 16.344], [-3.34, 6.916, 16.265], [-0.86, 5.212, 16.917], [4.141, 3.571, 16.613], [-0.274, 2.563, 17.075], [-0.196, 7.962, 17.12]]}}, {"contact_face": "(101)", "contact_strains_percent": [5.5, -5.1], "area_angstrom2": 55.4, "formula": "B90N90Rh15Sn29", "electron_barrier_eV": 2.46, "hole_barrier_eV": 3.32, "interface_energy_J_per_m2": 3.6, "rough_electron_barriers_at_the_semiconductors_upper_and_lower_faces_from_the_field_in_its_middle_eV": [2.7, 2.23], "k_mesh": [6, 4, 1], "largest_force_eV_per_angstrom": 0.417, "relaxation_settled": false, "thickest_mixed_layer_angstrom": 0.0, "contact_atoms": 44, "contact_atoms_over_3.6_angstrom_from_the_semiconductors": 36, "structure_from_the_learned_potential": {"lattice_angstrom": [[-5.11, 0.0, 0.0], [-2.555, -10.84, 0.0], [0.614, -3.516, 36.547]], "species": ["Sn", "Sn", "Rh", "Rh", "Sn", "Sn", "Sn", "Sn", "Rh", "Sn", "Rh", "N", "N", "N", "N", "B", "N", "N", "B", "B", "B", "B", "B", "N", "N", "B", "B", "N", "B", "N", "B", "N", "N", "B", "B", "N", "N", "B", "N", "B", "N", "B", "N", "N", "B", "B", "B", "N", "N", "B", "B", "N", "B", "N", "N", "N", "B", "B", "B", "N", "N", "N", "N", "N", "N", "B", "B", "B", "B", "B", "B", "N", "N", "N", "N", "N", "N", "B", "B", "B", "B", "B", "B", "N", "N", "N", "N", "N", "N", "B", "B", "B", "B", "B", "B", "N", "N", "N", "N", "N", "N", "B", "B", "B", "B", "B", "B", "N", "N", "N", "N", "N", "N", "B", "B", "B", "B", "B", "B", "N", "N", "N", "N", "N", "N", "B", "B", "B", "B", "B", "B", "B", "B", "B", "N", "N", "N", "B", "N", "B", "N", "B", "N", "N", "N", "B", "B", "N", "N", "N", "N", "B", "B", "B", "B", "B", "B", "B", "N", "B", "N", "B", "N", "B", "N", "N", "N", "N", "B", "N", "B", "B", "N", "B", "B", "B", "N", "N", "N", "B", "B", "B", "B", "B", "N", "N", "B", "N", "N", "N", "N", "Sn", "Rh", "Sn", "Sn", "Sn", "Rh", "Rh", "Sn", "Sn", "Sn", "Sn", "Rh", "Rh", "Sn", "Sn", "Sn", "Sn", "Rh", "Rh", "Sn", "Sn", "Sn", "Sn", "Rh", "Rh", "Sn", "Sn", "Sn", "Sn", "Rh", "Rh", "Sn", "Sn"], "cartesian_positions_angstrom": [[-3.21, -7.473, -12.978], [-4.368, -2.387, -12.574], [-4.526, -5.095, -12.481], [-3.075, -10.824, -12.428], [-5.642, -9.977, -12.034], [-2.022, -4.41, -11.644], [-5.755, -7.037, -10.97], [-1.498, -1.706, -10.414], [-3.211, -6.784, -10.427], [-3.126, -9.298, -10.277], [-4.031, -0.961, -9.991], [-3.856, -2.786, -8.352], [-1.294, -2.822, -8.315], [-3.832, -10.048, -8.318], [-6.413, -9.995, -8.282], [-5.163, -10.793, -8.257], [-3.81, -6.347, -8.27], [-6.34, -6.354, -8.238], [-2.527, -7.088, -8.18], [-7.639, -10.838, -8.197], [-5.084, -7.046, -8.051], [-2.582, -3.467, -8.058], [-5.115, -3.47, -8.06], [-2.556, -8.169, -7.079], [-5.1, -8.172, -7.068], [-3.825, -9.06, -7.064], [-6.394, -9.044, -7.055], [-2.568, -0.954, -7.061], [-6.38, -5.424, -7.022], [-2.56, -4.544, -7.033], [-3.828, -5.413, -7.033], [-5.109, -4.541, -7.032], [-5.112, -0.964, -7.025], [-1.288, -1.81, -7.006], [-3.838, -1.818, -7.004], [-3.832, -9.957, -5.767], [-6.389, -9.948, -5.756], [-2.556, -7.248, -5.743], [-3.833, -6.333, -5.751], [-5.115, -10.851, -5.746], [-6.394, -6.335, -5.746], [-5.113, -7.235, -5.721], [-1.28, -2.72, -5.73], [-3.835, -2.724, -5.735], [-7.664, -10.85, -5.729], [-2.555, -3.612, -5.702], [-5.11, -3.62, -5.701], [-2.553, -8.146, -4.48], [-5.11, -8.143, -4.478], [-3.832, -9.042, -4.472], [-6.385, -9.045, -4.466], [-2.556, -0.908, -4.476], [-3.828, -5.427, -4.458], [-2.557, -4.522, -4.474], [-5.112, -0.909, -4.471], [-5.108, -4.53, -4.467], [-3.832, -1.802, -4.452], [-6.39, -5.427, -4.463], [-1.28, -1.801, -4.448], [-1.278, -2.71, -3.194], [-3.832, -9.936, -3.194], [-3.832, -2.71, -3.194], [-6.387, -9.936, -3.194], [-6.387, -6.323, -3.194], [-3.832, -6.323, -3.194], [0.0, 0.0, -3.194], [-2.555, -7.227, -3.194], [-2.555, 0.0, -3.194], [-5.11, -7.227, -3.194], [-5.11, -3.613, -3.194], [-2.555, -3.613, -3.194], [-5.11, -0.903, -1.916], [-2.555, -8.13, -1.916], [-2.555, -0.903, -1.916], [-5.11, -8.13, -1.916], [-5.11, -4.517, -1.916], [-2.555, -4.517, -1.916], [-6.387, -9.033, -1.916], [-1.278, -5.42, -1.916], [-3.832, -9.033, -1.916], [-3.832, -5.42, -1.916], [-3.832, -1.807, -1.916], [-1.278, -1.807, -1.916], [-6.387, -9.936, -0.639], [-6.387, -6.323, -0.639], [-3.832, -9.936, -0.639], [-3.832, -6.323, -0.639], [-3.832, -2.71, -0.639], [-1.278, -2.71, -0.639], [-5.11, -7.227, -0.639], [-5.11, -3.613, -0.639], [-2.555, -7.227, -0.639], [-2.555, -3.613, -0.639], [-2.555, 0.0, -0.639], [0.0, 0.0, -0.639], [-5.11, -8.13, 0.639], [-5.11, -4.517, 0.639], [-2.555, -8.13, 0.639], [-2.555, -4.517, 0.639], [-2.555, -0.903, 0.639], [-5.11, -0.903, 0.639], [-3.832, -5.42, 0.639], [-3.832, -1.807, 0.639], [-1.278, -5.42, 0.639], [-1.278, -1.807, 0.639], [-3.832, -9.033, 0.639], [-6.387, -9.033, 0.639], [-3.832, -6.323, 1.916], [-3.832, -2.71, 1.916], [-6.387, -6.323, 1.916], [-1.278, -2.71, 1.916], [-3.832, -9.936, 1.916], [-6.387, -9.936, 1.916], [-2.555, -3.613, 1.916], [-2.555, 0.0, 1.916], [-5.11, -3.613, 1.916], [0.0, 0.0, 1.916], [-2.555, -7.227, 1.916], [-5.11, -7.227, 1.916], [-2.555, -4.517, 3.194], [-2.555, -0.903, 3.194], [-5.11, -4.517, 3.194], [-5.11, -0.903, 3.194], [-2.555, -8.13, 3.194], [-5.11, -8.13, 3.194], [-1.278, -1.807, 3.194], [-3.832, -9.033, 3.194], [-3.832, -1.807, 3.194], [-6.387, -9.033, 3.194], [-1.278, -5.42, 3.194], [-3.832, -5.42, 3.194], [-5.108, -7.229, 4.46], [-2.556, -7.227, 4.461], [-5.11, -3.614, 4.459], [-6.387, -6.326, 4.472], [-3.838, -9.943, 4.469], [-1.278, -2.717, 4.476], [-2.552, -3.614, 4.459], [-6.391, -9.951, 4.467], [-5.11, -10.848, 4.462], [-3.833, -6.321, 4.47], [-2.562, -10.848, 4.464], [-3.831, -2.72, 4.476], [-5.111, -8.138, 5.74], [-2.559, -8.14, 5.741], [-1.276, -5.42, 5.734], [-3.834, -5.416, 5.733], [-5.114, -4.52, 5.744], [-5.117, -0.916, 5.746], [-2.553, -4.52, 5.748], [-2.558, -0.922, 5.747], [-6.389, -9.041, 5.727], [-3.834, -9.046, 5.738], [-1.279, -1.817, 5.744], [-3.839, -1.818, 5.75], [-2.563, -7.23, 6.983], [-5.111, -7.228, 6.98], [-5.108, -10.842, 6.991], [-6.386, -9.943, 7.002], [-7.667, -10.846, 7.007], [-3.834, -9.937, 7.018], [-5.112, -3.611, 7.006], [-6.394, -6.332, 7.014], [-2.563, -3.609, 7.017], [-3.837, -6.322, 7.017], [-1.286, -2.726, 7.034], [-3.836, -2.729, 7.041], [-5.114, -0.932, 8.295], [-3.832, -5.41, 8.28], [-5.115, -8.157, 8.302], [-1.273, -1.804, 8.299], [-1.287, -5.422, 8.293], [-2.554, -8.163, 8.311], [-6.395, -9.058, 8.307], [-3.829, -9.057, 8.325], [-3.846, -1.823, 8.322], [-5.116, -4.558, 8.328], [-2.559, -0.937, 8.343], [-2.562, -4.532, 8.351], [-5.131, -7.098, 9.321], [-5.115, -10.626, 9.337], [-2.539, -7.104, 9.328], [-2.558, -10.739, 9.487], [-5.132, -3.577, 9.503], [-3.843, -9.975, 9.537], [-6.385, -9.968, 9.532], [-2.551, -3.502, 9.562], [-3.836, -6.449, 9.582], [-1.261, -2.733, 9.584], [-3.866, -2.759, 9.611], [-6.389, -6.413, 9.612], [-5.136, -1.465, 11.179], [-1.289, -4.481, 11.319], [-3.791, -5.512, 11.585], [-6.827, -8.204, 12.93], [-2.85, -2.988, 13.127], [-4.257, -7.543, 13.364], [-5.411, -2.358, 13.508], [-4.212, -10.46, 13.592], [-5.631, -5.218, 13.836], [-2.899, -6.117, 15.22], [-4.133, -0.47, 15.025], [-4.128, -3.745, 15.594], [-2.871, -8.937, 15.565], [-1.552, -2.868, 15.979], [-5.42, -8.242, 15.885], [-5.345, -5.598, 17.359], [-1.522, -0.16, 17.221], [-2.771, -4.851, 17.759], [-6.611, -10.329, 17.661], [-4.073, -2.354, 18.034], [-2.796, -7.788, 18.062], [-1.401, -3.217, 19.542], [-5.252, -8.639, 19.433], [-2.715, -0.744, 19.869], [-6.539, -6.119, 19.85], [-2.71, -10.821, 20.155], [-3.968, -5.418, 20.279], [-3.896, -2.744, 21.639], [-2.618, -8.15, 21.639], [-1.319, -1.996, 22.052], [-5.176, -7.454, 21.893], [-5.243, -10.256, 22.268], [-1.339, -5.052, 22.421]]}, "structure_relaxed_in_r2scan": {"lattice_angstrom": [[-5.11, 0.0, 0.0], [-2.555, -10.84, 0.0], [0.591, -2.897, 36.616]], "species": ["Sn", "Sn", "Rh", "Rh", "Sn", "Sn", "Sn", "Sn", "Rh", "Sn", "Rh", "N", "N", "N", "N", "B", "N", "N", "B", "B", "B", "B", "B", "N", "N", "B", "B", "N", "B", "N", "B", "N", "N", "B", "B", "N", "N", "B", "N", "B", "N", "B", "N", "N", "B", "B", "B", "N", "N", "B", "B", "N", "B", "N", "N", "N", "B", "B", "B", "N", "N", "N", "N", "N", "N", "B", "B", "B", "B", "B", "B", "N", "N", "N", "N", "N", "N", "B", "B", "B", "B", "B", "B", "N", "N", "N", "N", "N", "N", "B", "B", "B", "B", "B", "B", "N", "N", "N", "N", "N", "N", "B", "B", "B", "B", "B", "B", "N", "N", "N", "N", "N", "N", "B", "B", "B", "B", "B", "B", "N", "N", "N", "N", "N", "N", "B", "B", "B", "B", "B", "B", "B", "B", "B", "N", "N", "N", "B", "N", "B", "N", "B", "N", "N", "N", "B", "B", "N", "N", "N", "N", "B", "B", "B", "B", "B", "B", "B", "N", "B", "N", "B", "N", "B", "N", "N", "N", "N", "B", "N", "B", "B", "N", "B", "B", "B", "N", "N", "N", "B", "B", "B", "B", "B", "N", "N", "B", "N", "N", "N", "N", "Sn", "Rh", "Sn", "Sn", "Sn", "Rh", "Rh", "Sn", "Sn", "Sn", "Sn", "Rh", "Rh", "Sn", "Sn", "Sn", "Sn", "Rh", "Rh", "Sn", "Sn", "Sn", "Sn", "Rh", "Rh", "Sn", "Sn", "Sn", "Sn", "Rh", "Rh", "Sn", "Sn"], "cartesian_positions_angstrom": [[-3.13, -7.637, -12.958], [-4.35, -2.541, -12.591], [-4.408, -5.282, -12.537], [-3.011, -10.94, -12.401], [-5.58, -10.044, -12.05], [-1.899, -4.513, -11.819], [-5.728, -7.154, -10.971], [-1.561, -1.776, -10.508], [-3.21, -6.859, -10.355], [-3.019, -9.36, -10.262], [-4.103, -1.034, -10.009], [-3.854, -2.755, -8.347], [-1.297, -2.791, -8.296], [-3.827, -10.053, -8.309], [-6.404, -9.985, -8.27], [-5.155, -10.773, -8.269], [-3.8, -6.3, -8.249], [-6.338, -6.319, -8.24], [-2.525, -7.072, -8.23], [-7.625, -10.842, -8.217], [-5.075, -7.02, -8.119], [-2.575, -3.451, -8.07], [-5.12, -3.442, -8.069], [-2.549, -8.147, -7.078], [-5.088, -8.145, -7.085], [-3.82, -9.047, -7.089], [-6.384, -9.022, -7.084], [-2.564, -0.933, -7.048], [-6.368, -5.407, -7.048], [-2.551, -4.503, -7.026], [-3.814, -5.384, -7.051], [-5.098, -4.495, -7.023], [-5.112, -0.952, -7.012], [-1.288, -1.798, -7.02], [-3.836, -1.804, -7.02], [-3.828, -9.944, -5.762], [-6.38, -9.934, -5.752], [-2.549, -7.231, -5.766], [-3.825, -6.315, -5.753], [-5.11, -10.834, -5.75], [-6.381, -6.32, -5.743], [-5.101, -7.227, -5.75], [-1.283, -2.707, -5.729], [-3.832, -2.711, -5.73], [-7.657, -10.835, -5.738], [-2.554, -3.608, -5.708], [-5.112, -3.605, -5.71], [-2.554, -8.135, -4.484], [-5.108, -8.134, -4.479], [-3.831, -9.034, -4.48], [-6.386, -9.035, -4.478], [-2.553, -0.903, -4.469], [-3.832, -5.427, -4.469], [-2.556, -4.521, -4.464], [-5.104, -0.904, -4.464], [-5.109, -4.519, -4.466], [-3.827, -1.799, -4.459], [-6.388, -5.428, -4.47], [-1.274, -1.796, -4.459], [-1.278, -2.71, -3.194], [-3.832, -9.936, -3.194], [-3.832, -2.71, -3.194], [-6.387, -9.936, -3.194], [-6.387, -6.323, -3.194], [-3.832, -6.323, -3.194], [0.0, 0.0, -3.194], [-2.555, -7.227, -3.194], [-2.555, 0.0, -3.194], [-5.11, -7.227, -3.194], [-5.11, -3.613, -3.194], [-2.555, -3.613, -3.194], [-5.11, -0.903, -1.916], [-2.555, -8.13, -1.916], [-2.555, -0.903, -1.916], [-5.11, -8.13, -1.916], [-5.11, -4.517, -1.916], [-2.555, -4.517, -1.916], [-6.387, -9.033, -1.916], [-1.278, -5.42, -1.916], [-3.832, -9.033, -1.916], [-3.832, -5.42, -1.916], [-3.832, -1.807, -1.916], [-1.278, -1.807, -1.916], [-6.387, -9.936, -0.639], [-6.387, -6.323, -0.639], [-3.832, -9.936, -0.639], [-3.832, -6.323, -0.639], [-3.832, -2.71, -0.639], [-1.278, -2.71, -0.639], [-5.11, -7.227, -0.639], [-5.11, -3.613, -0.639], [-2.555, -7.227, -0.639], [-2.555, -3.613, -0.639], [-2.555, 0.0, -0.639], [0.0, 0.0, -0.639], [-5.11, -8.13, 0.639], [-5.11, -4.517, 0.639], [-2.555, -8.13, 0.639], [-2.555, -4.517, 0.639], [-2.555, -0.903, 0.639], [-5.11, -0.903, 0.639], [-3.832, -5.42, 0.639], [-3.832, -1.807, 0.639], [-1.278, -5.42, 0.639], [-1.278, -1.807, 0.639], [-3.832, -9.033, 0.639], [-6.387, -9.033, 0.639], [-3.832, -6.323, 1.916], [-3.832, -2.71, 1.916], [-6.387, -6.323, 1.916], [-1.278, -2.71, 1.916], [-3.832, -9.936, 1.916], [-6.387, -9.936, 1.916], [-2.555, -3.613, 1.916], [-2.555, 0.0, 1.916], [-5.11, -3.613, 1.916], [0.0, 0.0, 1.916], [-2.555, -7.227, 1.916], [-5.11, -7.227, 1.916], [-2.555, -4.517, 3.194], [-2.555, -0.903, 3.194], [-5.11, -4.517, 3.194], [-5.11, -0.903, 3.194], [-2.555, -8.13, 3.194], [-5.11, -8.13, 3.194], [-1.278, -1.807, 3.194], [-3.832, -9.033, 3.194], [-3.832, -1.807, 3.194], [-6.387, -9.033, 3.194], [-1.278, -5.42, 3.194], [-3.832, -5.42, 3.194], [-5.111, -7.224, 4.469], [-2.554, -7.219, 4.463], [-5.112, -3.612, 4.47], [-6.386, -6.315, 4.469], [-3.836, -9.938, 4.467], [-1.28, -2.713, 4.471], [-2.557, -3.613, 4.476], [-6.389, -9.94, 4.466], [-5.112, -10.846, 4.473], [-3.834, -6.317, 4.468], [-2.558, -10.846, 4.471], [-3.834, -2.712, 4.47], [-5.11, -8.133, 5.739], [-2.56, -8.127, 5.738], [-1.279, -5.416, 5.752], [-3.834, -5.408, 5.743], [-5.115, -4.51, 5.753], [-5.113, -0.912, 5.744], [-2.554, -4.517, 5.756], [-2.559, -0.912, 5.751], [-6.391, -9.038, 5.744], [-3.834, -9.042, 5.748], [-1.281, -1.811, 5.754], [-3.836, -1.816, 5.757], [-2.556, -7.228, 6.996], [-5.112, -7.233, 6.999], [-5.117, -10.833, 7.007], [-6.396, -9.936, 7.006], [-7.668, -10.85, 7.023], [-3.832, -9.944, 7.006], [-5.114, -3.61, 7.032], [-6.391, -6.327, 7.019], [-2.56, -3.611, 7.036], [-3.834, -6.322, 7.016], [-1.284, -2.718, 7.04], [-3.835, -2.721, 7.038], [-5.116, -0.913, 8.296], [-3.834, -5.414, 8.318], [-5.108, -8.153, 8.294], [-1.281, -1.775, 8.336], [-1.284, -5.426, 8.354], [-2.565, -8.156, 8.292], [-6.396, -9.045, 8.336], [-3.833, -9.052, 8.336], [-3.846, -1.796, 8.339], [-5.113, -4.551, 8.335], [-2.564, -0.906, 8.334], [-2.562, -4.538, 8.349], [-5.13, -7.103, 9.332], [-5.114, -10.599, 9.359], [-2.539, -7.105, 9.328], [-2.554, -10.732, 9.536], [-5.118, -3.538, 9.496], [-3.845, -9.947, 9.56], [-6.377, -9.935, 9.561], [-2.564, -3.495, 9.542], [-3.833, -6.428, 9.589], [-1.274, -2.757, 9.57], [-3.86, -2.731, 9.582], [-6.391, -6.436, 9.571], [-5.001, -1.386, 11.311], [-1.315, -3.867, 11.476], [-3.707, -5.303, 11.622], [-6.804, -7.999, 13.061], [-2.89, -2.612, 13.245], [-4.214, -7.261, 13.502], [-5.468, -1.896, 13.745], [-4.127, -10.177, 13.739], [-5.611, -4.889, 13.844], [-2.839, -5.787, 15.285], [-4.048, -0.123, 15.188], [-4.082, -3.441, 15.619], [-2.847, -8.635, 15.677], [-1.533, -2.537, 16.106], [-5.395, -7.897, 15.969], [-5.328, -5.248, 17.416], [-1.501, 0.194, 17.321], [-2.762, -4.426, 17.864], [-6.594, -9.917, 17.818], [-4.065, -1.982, 18.1], [-2.787, -7.404, 18.138], [-1.356, -2.825, 19.606], [-5.222, -8.225, 19.53], [-2.69, -0.39, 19.939], [-6.52, -5.783, 19.898], [-2.684, -10.424, 20.25], [-3.952, -4.984, 20.356], [-3.845, -2.337, 21.73], [-2.632, -7.711, 21.647], [-1.26, -1.514, 22.119], [-5.2, -6.971, 22.046], [-5.188, -9.834, 22.34], [-1.339, -4.56, 22.495]]}}], "notes_on_the_results": {"notes": ["the relaxation of cell 2 stopped before it had settled, so those values aren't a fully relaxed interface's"]}, "run_times": ["structure search with the learned potential PET-MAD, 2 runs (199 to 224 atoms): 1,171 to 1,223 s each on 16 vCPUs (AMD EPYC).", "r²SCAN relaxation in our DFT code, 2 runs (199 to 224 atoms): 577 to 1,326 s each on 16 vCPUs (AMD EPYC, Intel Xeon).", "r²SCAN single point in our DFT code (199 atoms): 385 s on 16 vCPUs (AMD EPYC).", "r²SCAN single point in our DFT code (224 atoms): 317 s on 16 vCPUs (AMD EPYC)."]}